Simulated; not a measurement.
{"formula": "K3Bi2(AsO4)3", "space_group": "C2/c", "property": "refractive index and optical absorption", "method": {"name": "r²SCAN by independent particles, moved to HSE06's gap, without excitons, local fields, phonons or spin–orbit coupling", "program": "dft", "known_error": "In our tests on 54 crystals with direct gaps over 1.2 eV, it missed the refractive index measured below the gap by 3% on average, while Abbe numbers were about a quarter too high, and absorption near the edge was often only half the measured."}, "notes": ["If p, d or f levels of Bi form a band edge, spin–orbit coupling mixes them, which can brighten a weak or forbidden transition, though not one that parity forbids, and can shrink the spread between polarisations.", "The onsets share the error of HSE06's gap. In our tests on 56 compounds of Tl, Pb or Bi, HSE06 without spin–orbit coupling missed the measured gap by 0.5 eV on average, and was usually too wide.", "Coordinates of k are in the reciprocal axes of the conventional cell.", "The remaining notes are on the crystal's structure and ground state.", "With spin–orbit coupling a gap in r²SCAN is usually too narrow, so it needn't be nearer the real one than the gap without."], "caution": "Some of these results are doubtful; see the notes after them.", "values": {"refractive_index_at_long_wavelengths": 1.85, "electronic_permittivity": 3.44, "refractive_index_at_589_nm": 1.89, "refractive_index_at_589_nm_by_polarisation": {"at 43° from c": 1.88, "along b": 1.9, "at 18° from a": 1.9}, "birefringence_at_long_wavelengths": 0.02, "birefringence_at_589_nm": 0.019, "abbe_number": 32, "onset_of_direct_absorption_at_1_per_μm_eV": 4.99, "onset_above_band_gap_eV": 0.04, "onset_of_direct_absorption_at_10_per_μm_eV": 5.34, "direct_absorption_at_589_nm_per_μm": 0, "efficiency_of_an_ideal_solar_cell_0.5_μm_thick_by_direct_absorption_percent": 0.0}, "structure": {"cell": {"a": 14.01, "b": 13.782, "c": 7.026, "beta": 114.52}, "sites": [["K", "4a", 0, 0, 0], ["K", "4e", 0, 0.223, 0.25], ["K", "4e", 0, 0.4823, 0.25], ["Bi", "8f", 0.2361, 0.3553, 0.1654], ["As", "4e", 0, 0.7438, 0.25], ["As", "8f", 0.2429, 0.3921, 0.6398], ["O", "8f", 0.0678, 0.3339, 0.9517], ["O", "8f", 0.0739, 0.1852, 0.6705], ["O", "8f", 0.1464, 0.0655, 0.365], ["O", "8f", 0.168, 0.4814, 0.6692], ["O", "8f", 0.1721, 0.3343, 0.4084], ["O", "8f", 0.2301, 0.1876, 0.1565]], "relaxed_in": "r²SCAN", "starting_structure": "a measured one from the Crystallography Open Database"}, "ground_state": {"method": "r²SCAN", "program": "dft", "energy_above_hull_meV_per_atom": 0, "magnetic_order": "none"}, "notes_on_the_results": {"notes": ["Every transition is moved up by 0.84 eV, which makes the least direct gap 4.95 eV, as in HSE06. That is also its band gap.", "The transition across r²SCAN's least direct gap, at a point near k = (0.56, 0, −0.52), is weak: its Kane energy 2|p|²/m is 0.14 eV, as a mean over polarisations. The first transition at that point whose mean Kane energy is 1 eV or more lies 0.57 eV higher.", "Some polarisation reaches 1 per μm at 4.97 eV, and at 5.13 eV all of them do, a spread of 0.16 eV. The first polarisation lies at 14° from c and the last at 35° from a, 87° apart.", "Up to 12 eV, the mean ε₂, smoothed by 0.1 eV, has peaks of 2.5 at 5.6 eV, 5.0 at 6.8 eV and 3.2 at 10.6 eV.", "Spin–orbit coupling, which is left out, narrows the least direct gap by 0.70 eV, and may move the onsets by as much.", "The remaining notes are on the crystal's structure and ground state.", "The ground state's band edges weren't searched for again with spin–orbit coupling, so its gap with that may be too wide.", "Without spin–orbit coupling, a wide gap in r²SCAN of an oxide of Bi is typically within about 10% of the measured edge of absorption."]}, "run_times": {"this_property": ["HSE06 single point with band energies (40 atoms, 12 k-points, bands at 7 k-points): 45 s on 16 vCPUs (AMD EPYC).", "r²SCAN single point with independent-particle optics (40 atoms, 32 k-points, 16-point k-mesh for the optics, 302 bands, k·p interpolation between the k-points): 56 s on 16 vCPUs (Intel Xeon).", "r²SCAN single point with independent-particle optics (40 atoms, 32 k-points, 1 k-point for the optics, 72 empty bands): 26 s on 16 vCPUs (AMD EPYC).", "Together these used 34 vCPU-minutes."]}}